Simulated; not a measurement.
{"formula": "Mn15O20Br6", "space_group": "Fm-3m", "property": "relaxed structure and formation energy", "method": {"name": "r²SCAN+U (U = 1.7 eV on Mn)", "program": "dft", "known_error": "On oxides and halides with a U in our tests, it missed measured formation enthalpies by 0.03 eV per atom and volumes by 1% on average. Its competing phases and elements may have used any of our builds. Put on one zero, their energies agreed within 0.13 meV per atom in nine of ten, but about one magnetic run in fifty ended in another state."}, "notes": ["A learned potential took the relaxation's first steps, and DFT finished it. No distortion of lower symmetry was looked for, except any that an order of spins or orbitals brings, so the crystal may be unstable against one.", "The hull is built from a list of measured and predicted phases of these elements, in the same method. Most of those were relaxed by a learned potential and then loosely by DFT, which in a few left the potential's cell as it was.", "The energies of the metals with a U, and of O₂, F₂ and Cl₂, each have a shift that is fitted to measured formation enthalpies.", "A label such as Mn1 counts that element's sites, in the structure's order.", "The formation energy is relative to Mn's fitted energy, O₂'s fitted energy and solid Br₂.", "Our list of phases has no other structure of this formula, so none was compared.", "Its gap is called direct or indirect in the zone of the magnetic cell, which is twice as large as the crystal's primitive cell and folds its bands.", "In our tests on oxides of divalent Mn or Ni, the gap in r²SCAN with a U was mostly too narrow, by up to 1.8 eV.", "r²SCAN+U can choose the wrong magnetic order, or give one to a crystal that really has none."], "caution": "Some of these results are doubtful; see the notes after them.", "structure": {"cell": {"a": 13.07}, "sites": [["Mn", "4a", 0, 0, 0], ["Mn", "8c", 0.25, 0.25, 0.25], ["Mn", "48h", 0, 0.1756, 0.1756], ["O", "32f", 0.1002, 0.1002, 0.1002], ["O", "48g", 0.1003, 0.25, 0.25], ["Br", "24e", 0.3019, 0, 0]], "relaxed_in": "r²SCAN+U (U = 1.7 eV on Mn)", "before_relaxation": {"source": "a calculated one from the Materials Project", "space_group": "Fm-3m", "cell": {"a": 13.065}, "sites": [["Mn", "4a", 0, 0, 0], ["Mn", "8c", 0.25, 0.25, 0.25], ["Mn", "48h", 0, 0.1752, 0.1752], ["O", "32f", 0.0999, 0.0999, 0.0999], ["O", "48g", 0.099, 0.25, 0.25], ["Br", "24e", 0.3011, 0, 0]]}}, "values": {"formation_energy_eV_per_atom": -1.818, "energy_above_hull_meV_per_atom": 0, "band_gap_eV": 0.54, "gap_is_direct": false, "least_direct_gap_eV": 0.6, "density_g_per_cm3": 4.83, "volume_Å3_per_atom": 13.61, "magnetic_order": "antiferromagnetic", "kind_of_order_is_decided_in_this_method": true, "net_moment_μB_per_formula_unit": 0.0, "dimensions_of_bonding": 3, "is_polar": false, "nearest_neighbours_Å": {"Mn–O": 1.9, "Mn–Br": 2.83}, "neighbours": {"Mn1": "8 O at 2.27 Å [MnO₈ cube]", "Mn2": "6 O at 1.96 Å [MnO₆ octahedron]", "Mn3": "4 O (2 at 1.90 and 2 at 1.91 Å), 1 Mn at 2.75 Å and 2 Br at 2.83 Å [MnO₄Br₂ octahedron, angles 83 to 97°]", "O1": "4 Mn (3 at 1.91 and 1 at 2.27 Å)", "O2": "3 Mn (2 at 1.90 and 1 at 1.96 Å)", "Br": "4 Mn at 2.83 Å"}, "lowest_mixture_of_other_formulas": [{"formula": "Mn5O8", "space_group": "C2/m", "share_of_atoms": 0.634, "formation_energy_eV_per_atom": -1.976, "structure_is_from": "the Materials Project"}, {"formula": "MnBr2", "space_group": "R-3m", "share_of_atoms": 0.22, "formation_energy_eV_per_atom": -1.272, "structure_is_from": "the Materials Project"}, {"formula": "MnO2", "space_group": "P4_2/mnm", "share_of_atoms": 0.146, "formation_energy_eV_per_atom": -1.836, "structure_is_from": "the Materials Project"}], "energy_above_that_mixture_meV_per_atom": -17}, "notes_on_the_results": {"notes": ["Through its 8 O, Mn1 shares edges with 12 Mn. Through its 6 O, Mn2 shares corners with 12 Mn (Mn–O–Mn 134°). Through its 4 O and 2 Br, Mn3 shares edges with 6 Mn, and corners with 4 Mn (Mn–O/Br–Mn 109 to 134°).", "The relaxed crystal is itself among the listed phases, one from the Materials Project, and the Materials Project or the COD lists a sample in its space group.", "In its magnetic order, a distortion shifts atoms by up to 0.01 Å, which is averaged out in the structure that is given.", "Occupations of the d shells' natural orbitals, out of 1 for each spin, with U = 1.7 eV on Mn: Mn1, majority 1.00 × 2, 0.98 × 3 and minority 0.07 × 3, 0.02 × 2; Mn2, majority 0.99 × 3, 0.51, 0.50 and minority 0.29, 0.28, 0.12, 0.11 × 2; Mn3, majority 0.99 × 3, 0.97, 0.48 and minority 0.26, 0.14, 0.09, 0.08, 0.07.", "The electrons with a U may settle in several states, and this is the lowest that a search found in this cell."]}, "run_times": {"relaxation_and_ground_state": ["The learned potential PET-OMat, first guess at the structure, which DFT may not use (41 atoms): 13 s on 4 vCPUs (AMD EPYC).", "r²SCAN+U single point, 6 runs (41 atoms, 16 k-points, spin-polarised): 24 to 46 s each on 4 vCPUs (AMD EPYC), summing to 3.6 min.", "r²SCAN+U single point, 60 runs (spin-polarised): from 11 s (41 atoms, 4×4×4 k-mesh, light settings) to 83 s (82 atoms, 32 k-points) on 16 vCPUs, summing to 37 min.", "r²SCAN+U search for the lowest filling of the orbitals (41 atoms, 2×2×2 k-mesh, spin-polarised, light settings): 12 min on 4 vCPUs (AMD EPYC).", "r²SCAN+U search for the lowest filling of the orbitals (82 atoms, 4 k-points, spin-polarised, light settings): 34 s on 16 vCPUs (AMD EPYC).", "r²SCAN+U relaxation, 6 runs (spin-polarised): from 23 s (41 atoms, 3×3×3 k-mesh, 6 steps) to 2.2 min (82 atoms, 36 k-points, 6 steps) on 16 vCPUs (AMD EPYC), summing to 5.4 min.", "r²SCAN+U single point with band energies, 2 runs (82 atoms, 32 k-points, spin-polarised): 2.9 min (bands at 19 k-points) and 3.1 min (bands at 29 k-points) on 16 vCPUs (AMD EPYC).", "Together these used 14 vCPU-hours."]}}